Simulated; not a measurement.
{"formula": "Cs3Mn2Br8", "space_group": "R-3m", "property": "magnetic ordering temperature, exchange couplings and magnons", "method": {"name": "r²SCAN linear response, with a classical Monte Carlo", "program": "The DFT code and UppASD 6.0.2", "known_error": "For each of ten metals of 3d elements in our tests, it gave too high an ordering temperature, by a factor of up to two, and for SrFeO₃ by four."}, "notes": ["These values belong to the calculated collinear order, which may well not be the real one, and another order would have others.", "The spins are turned slightly, with all the electrons free to relax, and the energy is mapped on E = −Σ J e·e over pairs of unit vectors, so a positive J favours parallel spins.", "The response is on a k-mesh of 196 points, with 142 empty bands and a smearing of 0.1 eV.", "The response leaves out the U with which the crystal was relaxed.", "The model leaves out anisotropy, which can hold a collinear order against a small gain.", "The Curie–Weiss temperature is much rougher than an ordering temperature, and can have the wrong sign where couplings compete.", "A coupling's neighbours are the number of such pairs that an atom of its first site has, on average.", "The remaining notes are on the crystal's structure and ground state.", "r²SCAN+U+rVV10 can choose the wrong magnetic order, or give one to a crystal that really has none."], "caution": "Some of these results are doubtful; see the notes after them.", "structure": {"cell": {"a": 7.456, "c": 30.054}, "sites": [["Cs", "3a", 0, 0, 0], ["Cs", "6c", 0, 0, 0.2067], ["Mn", "6c", 0, 0, 0.4045], ["Br", "6c", 0, 0, 0.323], ["Br", "18h", 0.1593, 0.8407, 0.1039]], "relaxed_in": "r²SCAN+U+rVV10 (U = 1.7 eV on Mn)", "starting_structure": "a calculated one from the Alexandria database"}, "values": {"curie_temperature_K": null, "mean_field_temperature_K": 169, "curie_weiss_temperature_K": 168, "model_keeps_the_order": false, "magnon_bandwidth_meV": null, "mean_spins_with_what_they_induce_μB": {"Mn": 4.49}, "chief_couplings": [{"pair": "Mn–Mn", "distance_Å": 5.74, "neighbours": 1, "J_meV": -0.17}, {"pair": "Mn–Mn", "distance_Å": 6.07, "neighbours": 3, "J_meV": -0.09}, {"pair": "Mn–Mn", "distance_Å": 7.46, "neighbours": 6, "J_meV": 7.33}]}, "ground_state": {"method": "r²SCAN+U+rVV10", "program": "dft", "energy_above_hull_meV_per_atom": 81, "magnetic_order": "ferromagnetic", "kind_of_order_is_decided_in_this_method": false}, "notes_on_the_results": {"notes": ["An oxide or a halide without a gap is often a false metal, whose couplings can be far from the real crystal's.", "In this calculation it is a metal.", "All of one atom's couplings add up to: Mn +43.4 meV. The model fades them out between 7 and 14 Å, and each sum is of the faded ones, though the chief couplings are given whole.", "Cooled in UppASD, the model ends in a spiral or canted state, 0.15 meV per spin below this order. That gain is 0.7% of the cooled state's energy. In that state the Mn–Mn pairs at 6.07 Å that are parallel in this order have a mean cosine of −1.00, and the Mn–Mn pairs at 9.61 Å that are parallel in this order have a mean cosine of −1.00.", "In a classical Monte Carlo (UppASD) the cooled state orders at 85 K, against 169 K in mean field. Since that state isn't the collinear order that was calculated, only the mean-field figure, which is nearly the same for both, is given as a value. In one direction its order has next to no stiffness, since its layers or chains are hardly coupled or since couplings cancel, and a lone layer or chain of such spins never quite orders. So the Monte Carlo's figure is only an estimate: the temperature at which the order spreads across the finite sample that was simulated, or across one of its layers. Whether and where the real crystal orders would depend on its anisotropy and on quantum fluctuations, which are left out.", "The remaining notes are on the crystal's structure and ground state.", "The magnetic order is undecided, since the lowest states are too close to rank with confidence.", "The Mn ions lie on a symmetry axis and, by a rough count from the net moment, may have their d level partly filled. Uniform strains that split it led to no clearly lower state, but no run started from a Jahn–Teller distortion that alternates from ion to ion. So r²SCAN+U+rVV10 could have missed a gap that needs such a distortion, or an order of the orbitals or charges.", "The crystal comes out as a metal with its U, which suits insulators: a U favours moments, and an order of charges or orbitals that would open a gap can be missed."]}, "run_times": {"this_property": ["r²SCAN single point (13 atoms, 32 k-points, spin-polarised, light settings): 22 s on 4 vCPUs (Intel Xeon).", "r²SCAN single point with exchange couplings (13 atoms, 196 k-points, spin-polarised): 8.3 min on 16 vCPUs (Intel Xeon).", "UppASD, classical Heisenberg Monte Carlo temperature scan with the model's ground state (2 spins and 43 couplings per cell, supercells of some thousands of spins): 35 s on 16 vCPUs (Intel Xeon).", "Together these used 2.4 vCPU-hours."]}}